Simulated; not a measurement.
{"series": "surface segregation, as the face changes (dopant: Y; its sublattice: cation sites; crystal: AlN; cover: none)", "what_changes": "the face", "about": "These values are gathered from the members' own records, and the series may have further members that aren't given here. A pair of members is compared in the methods that have both. The methods disagree on it if two put it in opposite orders, each by more than any stated margin, and it's otherwise too close to tell if one is within that margin. Signs are counted likewise. A percentage is null where the mean size is within the margin. Agreement between methods doesn't show that they're right.", "quantities": [{"quantity": "the segregation energy from a deep layer to the lowest site in the outermost layer of the atoms that it replaces, with any cover left in place, in eV", "methods_and_checks": ["Plane-wave PAW DFT on slabs in VASP 6.6.1, with no zero-point terms. The structures were relaxed with r²SCAN+rVV10, and any other method is a single point on those. This sort of step missed our check against measurements. Against 6 measured segregation enthalpies on Si(001) and Ge(001), r²SCAN+rVV10 was off by 0.29 eV on average (53% of their mean size), and too low in 4. On the same structures the error was 0.30 eV (53%) in HSE06-D3(BJ), 0.26 eV (47%) in rev-vdW-DF2, 0.28 eV (51%) in RPBE. Of 9 differences over 0.3 eV between those cases, r²SCAN+rVV10 had the right sign in 8, and was off by 0.39 eV (72%) on average. The references are all one laboratory's, from growth that may not have reached equilibrium, and no compound was checked. These checks, and any counts of repeated searches, are from calculations in our DFT code, another code. On our DFT code's structures for 81 cases, VASP's barriers and energies differed from that code's by a mean 0.016 eV in r²SCAN+rVV10 (1.4% of their mean size), by 0.009 eV or less in HSE06-D3(BJ) and RPBE (under 1%), and by 0.031 eV in rev-vdW-DF2 (3%). In the 38 quickest of 64 cases that were repeated whole, r²SCAN+rVV10's values differed by a median 0.013 eV (1%). But three of those searches ended with another path or site, and had values up to fourfold, or 1.5 eV, apart. RPBE has no dispersion term, so can put a state that dispersion binds, as it does a large adsorbed molecule, far too high. The methods' agreement is therefore also counted without it. "], "members": [{"member": "(0001)-2×2 with metal adatoms", "note": "Its own record lists a doubt.", "r²SCAN+rVV10": -0.5, "HSE06-D3(BJ)": -0.28, "rev-vdW-DF2": -0.51, "RPBE": -0.73}, {"member": "(11-20)", "r²SCAN+rVV10": -2.54, "HSE06-D3(BJ)": -2.34, "rev-vdW-DF2": -2.44, "RPBE": -2.52}], "agreement": {"margin": 0.03, "all methods but RPBE": {"on_each_member's_sign": {"agree": 2, "disagree": 0}, "on_each_pair's_order": {"agree": 1, "disagree": 0}}, "all methods": {"on_each_member's_sign": {"agree": 2, "disagree": 0}, "on_each_pair's_order": {"agree": 1, "disagree": 0}}, "HSE06-D3(BJ) against r²SCAN+rVV10": {"on_each_member's_sign": {"agree": 2, "disagree": 0}, "on_each_pair's_order": {"agree": 1, "disagree": 0}, "mean_difference": 0.21, "mean_absolute_difference_as_percent_of_the_mean_size": 13.8, "mean_absolute_difference_in_changes_between_members_as_percent_of_their_mean_size": 1.0}, "rev-vdW-DF2 against r²SCAN+rVV10": {"on_each_member's_sign": {"agree": 2, "disagree": 0}, "on_each_pair's_order": {"agree": 1, "disagree": 0}, "mean_difference": 0.045, "mean_absolute_difference_as_percent_of_the_mean_size": 3.6, "mean_absolute_difference_in_changes_between_members_as_percent_of_their_mean_size": 5.4}, "RPBE against r²SCAN+rVV10": {"on_each_member's_sign": {"agree": 2, "disagree": 0}, "on_each_pair's_order": {"agree": 1, "disagree": 0}, "mean_difference": -0.105, "mean_absolute_difference_as_percent_of_the_mean_size": 8.2, "mean_absolute_difference_in_changes_between_members_as_percent_of_their_mean_size": 12.3}}}, {"quantity": "the segregation energy from a deep layer to the lowest site in the second outermost layer of the atoms that it replaces, with any cover left in place, in eV", "methods_and_checks": ["Plane-wave PAW DFT on slabs in VASP 6.6.1, with no zero-point terms. The structures were relaxed with r²SCAN+rVV10, and any other method is a single point on those. This sort of step missed our check against measurements. Against 6 measured segregation enthalpies on Si(001) and Ge(001), r²SCAN+rVV10 was off by 0.29 eV on average (53% of their mean size), and too low in 4. On the same structures the error was 0.30 eV (53%) in HSE06-D3(BJ), 0.26 eV (47%) in rev-vdW-DF2, 0.28 eV (51%) in RPBE. Of 9 differences over 0.3 eV between those cases, r²SCAN+rVV10 had the right sign in 8, and was off by 0.39 eV (72%) on average. The references are all one laboratory's, from growth that may not have reached equilibrium, and no compound was checked. These checks, and any counts of repeated searches, are from calculations in our DFT code, another code. On our DFT code's structures for 81 cases, VASP's barriers and energies differed from that code's by a mean 0.016 eV in r²SCAN+rVV10 (1.4% of their mean size), by 0.009 eV or less in HSE06-D3(BJ) and RPBE (under 1%), and by 0.031 eV in rev-vdW-DF2 (3%). In the 38 quickest of 64 cases that were repeated whole, r²SCAN+rVV10's values differed by a median 0.013 eV (1%). But three of those searches ended with another path or site, and had values up to fourfold, or 1.5 eV, apart. RPBE has no dispersion term, so can put a state that dispersion binds, as it does a large adsorbed molecule, far too high. The methods' agreement is therefore also counted without it. "], "members": [{"member": "(0001)-2×2 with metal adatoms", "note": "Its own record lists a doubt.", "r²SCAN+rVV10": -3.18, "HSE06-D3(BJ)": -3.0, "rev-vdW-DF2": -2.83, "RPBE": -2.94}, {"member": "(11-20)", "r²SCAN+rVV10": -0.39, "HSE06-D3(BJ)": -0.31, "rev-vdW-DF2": -0.37, "RPBE": -0.39}], "agreement": {"margin": 0.03, "all methods but RPBE": {"on_each_member's_sign": {"agree": 2, "disagree": 0}, "on_each_pair's_order": {"agree": 1, "disagree": 0}}, "all methods": {"on_each_member's_sign": {"agree": 2, "disagree": 0}, "on_each_pair's_order": {"agree": 1, "disagree": 0}}, "HSE06-D3(BJ) against r²SCAN+rVV10": {"on_each_member's_sign": {"agree": 2, "disagree": 0}, "on_each_pair's_order": {"agree": 1, "disagree": 0}, "mean_difference": 0.13, "mean_absolute_difference_as_percent_of_the_mean_size": 7.3, "mean_absolute_difference_in_changes_between_members_as_percent_of_their_mean_size": 3.6}, "rev-vdW-DF2 against r²SCAN+rVV10": {"on_each_member's_sign": {"agree": 2, "disagree": 0}, "on_each_pair's_order": {"agree": 1, "disagree": 0}, "mean_difference": 0.185, "mean_absolute_difference_as_percent_of_the_mean_size": 10.4, "mean_absolute_difference_in_changes_between_members_as_percent_of_their_mean_size": 11.8}, "RPBE against r²SCAN+rVV10": {"on_each_member's_sign": {"agree": 2, "disagree": 0}, "on_each_pair's_order": {"agree": 1, "disagree": 0}, "mean_difference": 0.12, "mean_absolute_difference_as_percent_of_the_mean_size": 6.7, "mean_absolute_difference_in_changes_between_members_as_percent_of_their_mean_size": 8.6}}}]}